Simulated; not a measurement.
{"formula": "KNa2AgCl4", "space_group": "Cmcm", "property": "band gap", "method": {"name": "HSE06, without phonons or spin–orbit coupling, but for the values that name the coupling", "program": "dft"}, "structure": {"cell": {"a": 4.102, "b": 13.793, "c": 13.88}, "sites": [["K", "4c", 0, 0.1339, 0.25], ["Na", "8f", 0, 0.3753, 0.0487], ["Ag", "4c", 0, 0.8616, 0.25], ["Cl", "4a", 0, 0, 0], ["Cl", "4c", 0, 0.4686, 0.25], ["Cl", "8f", 0, 0.2593, 0.6116]], "relaxed_in": "r²SCAN+rVV10", "starting_structure": "a calculated one from the Alexandria database"}, "values": {"band_gap_eV": 4.67, "gap_type": "direct", "valence_top_at": "Γ", "conduction_bottom_at": "Γ", "least_direct_gap_eV": 4.67, "band_gap_with_spin_orbit_eV": 4.62}, "ground_state": {"method": "r²SCAN+rVV10", "program": "dft", "energy_above_hull_meV_per_atom": 47, "band_gap_eV": 3.69, "magnetic_order": "none"}, "notes_on_the_results": {"notes": ["The gap with spin–orbit coupling is HSE06's, less the 0.05 eV that the coupling takes from the gap in r²SCAN on this structure."], "on_the_method": {"known_error": "In our tests on ten ionic halides to which it gave 4 to 6 eV, HSE06 was 1.1 to 2.6 eV narrower than the measured band gap."}}, "run_times": {"this_property": ["HSE06 single point with band energies (16 atoms, 12 k-points, bands at 3 k-points): 18 s on 16 vCPUs (Intel Xeon).", "r²SCAN single point, 2 runs (16 atoms): 11 s (24 k-points) and 22 s (96 k-points) on 4 vCPUs (Intel Xeon).", "r²SCAN single point with band energies (16 atoms, 24 k-points, bands at 60 k-points): 14 s on 16 vCPUs (Intel Xeon).", "r²SCAN single point with band energies (16 atoms, 24 k-points, bands at 6 k-points): 17 s on 4 vCPUs (Intel Xeon).", "r²SCAN+SOC single point with band energies (16 atoms, 24 k-points, with a search for the band edges over many further k-points): 18 s on 16 vCPUs (Intel Xeon).", "Together these used 17 vCPU-minutes.", "Of these, the runs added for a study of the band edges with spin–orbit coupling (methods run: r²SCAN, r²SCAN+SOC) used 12 vCPU-minutes.", "A calculation may also rest on runs that weren't added for it."]}}